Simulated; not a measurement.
{"formula": "Ni9Ga2Te", "space_group": "P4/mmm", "property": "magnetocrystalline anisotropy and orbital moments", "method": {"name": "r²SCAN with spin–orbit coupling, in the projected form, by second variation, summed by tetrahedra, without the spins' canting", "program": "dft", "known_error": "On 20 ferromagnetic metals in our tests, given their measured structures and orders, it had the measured easy direction for 16 and the anisotropy constant within a factor of two for 10, but another order can reverse its sign. r²SCAN has no unique form for spins that can tilt. On 60 random magnets with small cells, in the DFT code but with smearing, older PAW data and coarser k-meshes, the spin–orbit part in its multicollinear form, which we trust less, differed from the projected form's by a median of 21%, and had the other sign for 6."}, "notes": ["The anisotropy is for 0 K, and includes the dipolar energy. We haven't tested the orbital moments against measurements.", "An element's sites are numbered as they come in the structure."], "caution": "Some of these results are doubtful; see the notes after them.", "values": {"anisotropy_constant_MJ_per_m3": 0.08, "anisotropy_energy_meV_per_magnetic_atom": 0.0087, "easy_axis": "c", "direction_is_clear_of_the_k_point_error": false, "spin_magnetisation_T": 0.16, "orbital_moments_μB": {"spins along c": {"Ni1": -0.002, "Ni2": 0.02, "Ni3": 0.011, "Ni4": 0.027}, "spins along a": {"Ni1": 0.003, "Ni2": 0.017, "Ni3": 0.028, "Ni4": 0.016}}}, "structure": {"cell": {"a": 3.606, "c": 10.735}, "sites": [["Ni", "1a", 0, 0, 0], ["Ni", "2e", 0, 0.5, 0.5], ["Ni", "2g", 0, 0, 0.3382], ["Ni", "4i", 0, 0.5, 0.1777], ["Ga", "2h", 0.5, 0.5, 0.3413], ["Te", "1c", 0.5, 0.5, 0]], "relaxed_in": "r²SCAN", "starting_structure": "a calculated one from the Alexandria database"}, "ground_state": {"method": "r²SCAN", "program": "dft", "energy_above_hull_meV_per_atom": 73, "magnetic_order": "ferromagnetic", "kind_of_order_is_decided_in_this_method": false}, "notes_on_the_results": {"notes": ["Spin–orbit coupling is added to the collinear state by second variation. In r²SCAN the spin moments within atomic spheres are Ni2 0.29, Ni3 0.32, Ni4 0.26 μB.", "The easy axis comes out as c. Spins at right angles to it, along a, cost 0.0087 meV per magnetic atom more, so K = 0.080 MJ/m³, to within about 0.055 from the k-points and how they are summed. K is too near its error, so which direction is easier isn't settled.", "In meV per magnetic atom, the energy along a less that along c is made of −0.0033 from spin–orbit coupling in second variation with smearing, +0.0120 from removing the smearing and −0.0001 from the dipolar fields between the atoms (without a sample's shape). Half the change in each element's spin–orbit energy is Ni +0.0133, Ga −0.0003, Te −0.0156. That splits what two elements cause together equally between them, and would add up to the first part if second order were exact. The shares leave out what removing the smearing adds, so they are at best a rough guide to which element causes the anisotropy.", "Orbital moments are means over a site's atoms, projected on orthogonalised (Löwdin) atomic orbitals, in second variation, and positive where parallel to the atom's spin.", "The anisotropy field 2|K|/M would be 1.22 T and the hardness 1.93, but no field, magnetic hardness or energy product is given as a value, since K's sign isn't settled.", "The elements' parts nearly cancel, so second variation may be far off a self-consistent result.", "The dipolar part is summed over the spin density of the run without spin–orbit coupling. It leaves out each atom's field on itself, taking an atom to be all the points that lie nearest to it.", "In its projected form, r²SCAN sees the spin density only along the direction that is being tested, so a tilt of the spins away from that direction has no exchange field. Symmetry lets the spins cant when they lie along some of these directions. The projected form leaves out the energy of that canting, which can exceed the whole anisotropy, and reverse its sign.", "The finest k-mesh has 2,304 points. The directions' energies are summed on it by tetrahedra, which have no smearing but converge more slowly with the k-mesh. The density, the spin and orbital moments and the elements' shares have a Gaussian smearing of 0.1 eV. The PAW data and the cutoff, of 528 eV, are the defaults of the DFT code.", "The remaining notes are on the crystal's structure and ground state.", "The magnetic order is undecided, since the lowest states are too close to rank with confidence. DFT often gives a metal weak moments that the real one lacks, so this one's may not be real."]}, "run_times": {"this_property": ["r²SCAN single point (12 atoms, 288 k-points, spin-polarised): 24 s on 4 vCPUs (Intel Xeon).", "NumPy and SciPy, dipolar sum over the spin density: 7 s on 4 vCPUs (Intel Xeon).", "r²SCAN single point with force-theorem magnetic anisotropy, continued from the converged state (12 atoms, 288 k-points, 2,304-point k-mesh for the non-self-consistent bands, spin-polarised): 3.8 min on 4 vCPUs (Intel Xeon).", "Together these used 17 vCPU-minutes."]}}